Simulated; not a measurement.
{"formula": "NiRh6Pt", "space_group": "P4/mmm", "property": "orbital make-up of the electronic states", "method": {"name": "r²SCAN, with Löwdin's projections of the states", "program": "our DFT code", "known_error": "In our tests on 61 crystals, our DFT code and VASP agreed within 0.05 eV on a centre and 1 point on a share nine times in ten, but another choice of orbitals often changes a share by 10 to 60% of itself, and typically moves a centre by 0.1 eV, or by 0.3 for an early metal's d and 0.7 for a metal's p."}, "notes": ["Our DFT code projects the states on free atoms' orbitals, made orthogonal by Löwdin's method, and our own script averages over energy, so counts and shares are approximate.", "A shell's centre is the mean energy of the middle 80% of its filled states, over all its element's atoms, and its marks are the means around their 10% and 90% points. Its count includes its share of the bonds, so a formally empty shell has one too.", "Energies are from the Fermi level, and states are counted down to −12 eV. A shell may have gaps between its marks, so its centre is a mean and needn't be a level. Weight in a distant band can pull a mark far out, and the centre too.", "Densities of states are of both spins, and are converged to about 5%, except beside narrow peaks and in dips. Those at the Fermi level are averaged over about 0.1 eV, so beside a steep edge they take in its tail.", "The rest of the states lies in shells that aren't named, such as most elements' outer s, or in no orbital, as between the atoms. Most metals' empty p shells aren't projected on, so their neighbours' counts and shares take in part of that weight.", "These states are calculated without spin–orbit coupling, which would split Pt 5d.", "The remaining notes are on the crystal's structure and ground state.", "r²SCAN can give a metal moments that are too large, or that the real one lacks, and can choose the wrong order."], "structure": {"cell": {"a": 3.792, "c": 7.6}, "sites": [["Ni", "1a", 0, 0, 0], ["Rh", "1c", 0.5, 0.5, 0], ["Rh", "1d", 0.5, 0.5, 0.5], ["Rh", "4i", 0, 0.5, 0.2424], ["Pt", "1b", 0, 0, 0.5]], "relaxed_in": "r²SCAN", "starting_structure": "a calculated one from the Alexandria database"}, "values": {"filled_shells": {"Ni 3d": {"electrons_per_atom": 8.7, "centre_eV": -2.29, "lower_mark_eV": -4.3, "upper_mark_eV": -0.7}, "Rh 4d": {"electrons_per_atom": 8.2, "centre_eV": -2.97, "lower_mark_eV": -5.5, "upper_mark_eV": -0.6}, "Pt 5d": {"electrons_per_atom": 8.8, "centre_eV": -3.92, "lower_mark_eV": -5.9, "upper_mark_eV": -0.9}}, "states_at_the_fermi_level_per_eV_per_atom": 1.18, "mean_states_per_eV_per_atom_in_ranges_from_the_fermi_level": {"−1.5 to 0 eV": 1.42, "−0.3 to 0 eV": 1.36, "0 to 0.3 eV": 1.15, "0 to 1.5 eV": 0.94}, "shares_at_the_fermi_level_percent": {"Rh 4d": 76, "Pt 5d": 10, "Ni 3d": 9, "the rest": 5}, "states_at_the_fermi_level_per_eV_per_atom_of_its_element": {"Ni 3d": 0.88, "Rh 4d": 1.19, "Pt 5d": 0.95}}, "ground_state": {"method": "r²SCAN", "program": "our DFT code", "energy_above_hull_meV_per_atom": 45, "magnetic_order": "ferromagnetic"}, "notes_on_the_results": {"notes": ["Within 1.5 eV of the Fermi level the density of states, per eV and atom and averaged over about 0.1 eV, is highest (1.61) at −0.85 eV. Within 1.5 eV of the Fermi level it is lowest (0.29) at the upper end of that range."]}, "run_times": {"this_property": ["Our DFT code, r²SCAN single point with density of states (8 atoms, 405 k-points, 2,601-point k-mesh for the density of states, spin-polarised): 39 s on 16 vCPUs (Intel Xeon)."]}}